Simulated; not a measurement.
{"formula": "Sr2Pb", "space_group": "Pnma", "property": "electric field gradients and quadrupole couplings", "method": {"name": "r²SCAN", "program": "dft", "known_error": "In our tests on 74 crystals, 83 quadrupole couplings of various elements lay typically 10% from the measured ones, and within 25% four times in five, though small ones can be far off."}, "notes": ["The gradients are for atoms at rest. Vzz is the tensor's principal value of largest size. A coupling is the size of eQVzz/h, for the isotope's tabulated quadrupole moment Q (Stone, IAEA, INDC(NDS)-0833, 2021). A site's number counts its element's sites in the structure's order.", "Spin–orbit coupling is left out, which can move the gradients at and beside Pb. In our tests it moved some heavy elements' by next to nothing, and Bi's in Bi₂Se₃ by over half.", "We haven't compared a gradient at Pb with measurement, so the known error doesn't cover it.", "The remaining notes are on the crystal's structure and ground state.", "The ground state's two gaps alone don't show whether spin–orbit coupling has inverted the bands.", "Without spin–orbit coupling, the gap in r²SCAN of a compound of Pb, Bi or Po can be far wider than the real one, as it is in PbTe and Bi₂Te₃.", "With spin–orbit coupling a gap in r²SCAN is usually too narrow, unless the bands are inverted, so it needn't be nearer the real one than the gap without."], "values": {"sites": {"Sr1": {"Vzz_1e21_V_per_m2": 2.04, "asymmetry": 0.4, "Vzz_axis": "at 23° to its shortest bond (to Pb)", "isotope": "87Sr", "quadrupole_coupling_size_MHz": 15.0, "highest_NQR_line_MHz": 2.47}, "Sr2": {"Vzz_1e21_V_per_m2": 2.54, "asymmetry": 0.09, "Vzz_axis": "towards a neighbouring Pb", "isotope": "87Sr", "quadrupole_coupling_size_MHz": 18.7, "highest_NQR_line_MHz": 3.12}, "Pb": {"Vzz_1e21_V_per_m2": 3.72, "asymmetry": 0.72}}}, "structure": {"cell": {"a": 8.518, "b": 5.429, "c": 10.152}, "sites": [["Sr", "4c", 0.0198, 0.25, 0.1797], ["Sr", "4c", 0.1548, 0.25, 0.575], ["Pb", "4c", 0.2517, 0.25, 0.895]], "relaxed_in": "r²SCAN", "starting_structure": "a measured one from the Crystallography Open Database"}, "ground_state": {"method": "r²SCAN", "program": "dft", "energy_above_hull_meV_per_atom": 0, "magnetic_order": "none"}, "run_times": {"this_property": ["r²SCAN single point with electric field gradients (12 atoms, 90 k-points): 21 s on 4 vCPUs (AMD EPYC)."]}}